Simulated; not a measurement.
{"title": "Diffusion of Al through TiN, by Ti vacancies", "series": ["Al in conducting nitrides, on a metal's site", "Guests in TiN, on the Ti site"], "method": "Plane-wave PAW DFT in our DFT code, in a neutral periodic cell of the ideal crystal, of fixed size, at 0 K, with no zero-point energy or spin–orbit coupling. The learned potential PET-OMat-S 1.0 proposed starting structures, and gives none of the values. r²SCAN relaxed them with quicker settings: a 2×2×2 k-mesh, a smearing of 0.2 eV, coarser grids, larger cores for a host's late metals, and plane waves that fade out around 390 eV. r²SCAN's energies are single points at those structures, on a 6×6×6 mesh (interpolated from a coarser one) with that cutoff at 510 eV and a search for lower electronic and magnetic states, and are extrapolated from a smearing of 0.1 eV to none. PBEsol, RPBE and optB86b-vdW gave single points on the coarse mesh, with spin only where r²SCAN has moments and with those structures stretched to each one's own lattice, and take r²SCAN's correction for the mesh. HSE06 did likewise at r²SCAN's lattice, for r²SCAN's lowest form and highest saddle alone, though a hybrid on so coarse a mesh is unreliable in a conductor.", "search": "The potential found 3 forms and tried 27 paths between them. r²SCAN then made 4 relaxations, screened the saddles that could matter by single points, and made 6 climbing-image elastic bands, from bent starts. No saddle's vibrations were calculated. The search allows one vacancy, within 5.4 Å of the guest, and at most one host atom on a wrong site, so it leaves out clusters of vacancies. This is diffusion through the perfect lattice, while in a real film grain boundaries are often much faster.", "definitions": "The migration barrier is the highest saddle of the lowest path found on which the guest can travel without end, over the defect's lowest form. The pair has to travel as a whole, so the vacancy must also get round the guest, or leave it and come back. A binding energy is positive where the two attract. The activation energies are the highest saddle over the lone guest on its site, with and without the cost of making the vacancy, and hold at low temperature while few guests are paired. But where a vacancy costs less than the binding energy, most guests on these sites are paired in equilibrium, so the one with equilibrium vacancies counts from the pair, and equals the migration barrier. Clusters aren't allowed for. A guest that prefers another sort of site has to pay that difference too. A removed host atom goes to a reservoir at either of two limits. Each is where the host meets that pure element (hexagonal close-packed Ti; N₂ gas) or, if that comes first, where the other element's vacancies cost nothing. Each method has its own limits, which are named as in r²SCAN. These are outer bounds, which ignore antisites, the host's other compounds and any that the guest would form. A relaxation volume is by how much the defect would swell a free crystal, and directions are on the conventional cell's three axes.", "known_errors": "Against measurements, the main method's activation energies with equilibrium vacancies, taken at a pure element's chemical potential or midway between the two and not at these records' narrower limits, were 51% off on average (2.25 eV, and at worst 101% too high, for Mo in MoSi₂) for 10 cases in TiC, ZrC, NbC, NiAl, MoSi₂, TiSi₂, CoSi₂ and TiN, and 9 were too high. That misses our mark for the values. The other functionals erred alike. The cell's size and the search's limits explain a part. The rest, which wasn't tested, is probably that real samples are off stoichiometry, and diffuse by clusters of defects or along boundaries. So diffusion in a real film may be many decades faster. The barrier wasn't checked apart from the other terms. In tests, a final mesh 1.6 times as dense moved 9 barriers by 0.01 eV on average (0.4% of their size, and 0.03 eV at most), and 21 vacancies' formation energies by 0.03 eV on average (1.4% of their size, and 0.13 eV at most). Cells of twice the size moved 14 barriers by 0.09 eV on average (3.0% of their size, and 0.39 eV at most), and 12 vacancies' formation energies by 0.07 eV on average (2.3% of their size, and 0.29 eV at most). VASP in our DFT code's place moved 7 barriers by 0.01 eV on average (0.3% of their size, and 0.02 eV at most), and 4 vacancies' formation energies by 0.01 eV on average (0.3% of their size, and 0.02 eV at most). The search can miss a lower path or form. Of 53 routes that a test searched again, twice as hard and with other potentials, 4 ended with a saddle or a resting form over 0.1 eV lower, and 2 with one that much higher, by up to 23% of the barrier. Binding energies are less sure in proportion. The denser mesh moved 7 of them by 0.03 eV on average (9% of their size, and 0.06 eV at most), and the larger cells moved 10 by 0.04 eV (10%, and 0.14 eV at most).", "host": {"name": "TiN", "structure": "rock salt", "space_group": "Fm-3m (225)", "r²SCAN lattice constants, Å": [4.232, 4.232, 4.232], "r²SCAN bulk modulus, GPa": 296, "supercell": "128 sites, at least 11.97 Å from their images", "formation energy, eV per atom": {"r²SCAN": -1.95, "PBEsol": -1.93, "RPBE": -1.52, "optB86b-vdW": -1.94}, "r²SCAN mean Bader charges, e": {"Ti": 1.83, "N": -1.83}, "r²SCAN chemical potentials, in eV from the pure elements'": {"Ti-rich (where N vacancies cost nothing)": {"Ti": -0.89, "N": -3.01}, "N-rich (where Ti vacancies cost nothing)": {"Ti": -3.11, "N": -0.8}}}, "values": {"migration barrier, eV": {"r²SCAN": 3.81, "PBEsol": 3.92, "RPBE": 3.47, "optB86b-vdW": 3.8, "HSE06": 3.74}, "vacancy's formation energy, eV": {"against pure Ti": {"r²SCAN": 3.11, "PBEsol": 3.63, "RPBE": 2.75, "optB86b-vdW": 3.46}, "Ti-rich (where N vacancies cost nothing)": {"r²SCAN": 2.22, "PBEsol": 2.54, "RPBE": 1.76, "optB86b-vdW": 2.52}, "N-rich (where Ti vacancies cost nothing)": {"r²SCAN": 0.0, "PBEsol": 0.0, "RPBE": 0.0, "optB86b-vdW": 0.0}}, "activation energy with equilibrium vacancies, eV": {"Ti-rich (where N vacancies cost nothing)": {"r²SCAN": 5.89, "PBEsol": 6.36, "RPBE": 5.12, "optB86b-vdW": 6.2}, "N-rich (where Ti vacancies cost nothing)": {"r²SCAN": 3.81, "PBEsol": 3.92, "RPBE": 3.47, "optB86b-vdW": 3.8}}, "binding energy of the lowest pair, eV": {"r²SCAN": 0.13, "PBEsol": 0.1, "RPBE": 0.11, "optB86b-vdW": 0.11}, "activation energy at a fixed concentration of vacancies, eV": {"r²SCAN": 3.68, "PBEsol": 3.82, "RPBE": 3.36, "optB86b-vdW": 3.69}, "r²SCAN binding energy of a pair 5.18 Å apart, partly with the quicker settings, eV": 0.01, "the path's highest hop that moves the guest": {"in which": "the guest moves 2.78 Å", "its top over the lowest pair, eV": {"r²SCAN": 2.44, "PBEsol": 2.55, "RPBE": 2.22, "optB86b-vdW": 2.44}}, "directions": "That barrier is for travel in all three dimensions.", "agreement": "r²SCAN, PBEsol, RPBE and optB86b-vdW put the migration barrier from 3.47 to 3.92 eV, a spread of 12% of r²SCAN's value."}, "rates": {"about": "Each is log₁₀ of a rate in s⁻¹, as ν exp(−E/kT) with that functional's energy. ν is 6.9 THz, the frequency in a sine-shaped well of the limiting hop's r²SCAN height, length and mass. That leaves out the entropy and the number of equivalent hops, which can add two or more decades, and an error of 0.1 eV is 0.75 decades at 400 °C.", "one pair's passages over the highest saddle": {"100 °C": {"r²SCAN": -38.6, "PBEsol": -40.2, "RPBE": -34.1, "optB86b-vdW": -38.4}, "400 °C": {"r²SCAN": -15.7, "PBEsol": -16.5, "RPBE": -13.2, "optB86b-vdW": -15.6}, "800 °C": {"r²SCAN": -5.0, "PBEsol": -5.6, "RPBE": -3.5, "optB86b-vdW": -5.0}}}, "the lowest form, in r²SCAN": {"form": "The guest is on a site of Ti, 0.01 Å from its centre. Empty site: Ti (4.2 Å from the guest).", "guest's nearest atoms' distances, Å": {"N": [1.97, 2.03, 2.06, 2.06, 2.06, 2.06]}, "guest's Bader charge, e": 2.54, "guest's Bader volume, Å³": 3.3, "guest's moment, μB": 0.0, "relaxation volume, Å³": -4.9, "atoms around the guest (x y z from it, Å)": "N 1.97 0.00 0.00; N -2.03 0.00 0.00; N 0.00 -2.06 0.00; N 0.00 0.00 2.06; N 0.00 0.00 -2.06; N 0.00 2.06 0.00; Ti 0.00 -2.11 2.12; Ti 0.01 -2.12 -2.12; Ti 0.00 2.12 -2.11; Ti -2.12 -2.12 0.00; Ti -2.11 2.12 0.00; Ti -2.11 0.00 2.12; Ti 0.00 2.12 2.12; Ti -2.12 0.00 -2.12; Ti 2.18 -2.07 0.00; Ti 2.18 2.07 0.00; Ti 2.18 0.00 2.07; Ti 2.18 0.00 -2.07"}, "the highest saddle, in r²SCAN": {"on a hop in which": "an atom of Ti moves 2.84 Å", "that atom's nearest atoms' distances, Å": {"N": [1.87, 1.87, 2.12, 2.13]}, "guest's nearest atoms' distances, Å": {"N": [1.88, 2.01, 2.03, 2.06, 2.08, 2.14]}, "guest's Bader charge, e": 2.54, "guest's Bader volume, Å³": 3.3, "guest's moment, μB": 0.0, "relaxation volume, Å³": 1.1, "atoms around the guest (x y z from it, Å)": "N 1.87 -0.23 -0.01; N -2.01 -0.03 0.01; N -0.04 2.03 0.01; N 0.03 -0.04 -2.06; N 0.00 -0.05 2.08; N 0.01 -2.14 0.01; Ti 0.09 2.09 -2.04; Ti 0.06 2.10 2.07; Ti -2.11 2.09 0.01; Ti -2.08 -0.02 -2.12; Ti -2.08 -2.14 0.00; Ti -2.07 -0.03 2.14; Ti 0.03 -2.16 -2.11; Ti 2.17 -0.02 -2.12; Ti 2.04 -0.16 2.26; Ti 0.01 -2.19 2.13; Ti 2.19 -2.19 0.00; Ti 3.19 1.03 0.43"}, "path": {"about": "Energies here are r²SCAN's with the quicker settings, over form A, which is the lowest with the final ones. These hops can be repeated without end, and each round advances the guest by 1.5 Å along [0 1 -1] on average.", "forms": {"A": {"energy, eV": 0.0, "form": "The guest is on a site of Ti, 0.01 Å from its centre. Empty site: Ti (4.2 Å from the guest)."}, "B": {"energy, eV": 0.23, "form": "The guest is on a site of Ti, 0.11 Å from its centre. Empty site: Ti (2.9 Å from the guest)."}}, "hops": [{"from": "A", "to": "B", "in which": "an atom of Ti moves 2.84 Å", "top, eV": 3.83}, {"from": "B", "to": "B", "in which": "the guest moves 2.78 Å", "top, eV": 2.46}, {"from": "B", "to": "A", "in which": "an atom of Ti moves 2.84 Å", "top, eV": 3.83}]}, "run_times": ["r²SCAN relaxation of the perfect supercell, in our DFT code (128 atoms): 56 s on 16 vCPUs (AMD EPYC).", "r²SCAN single points at the full cutoff, on the fine mesh with a search for lower electronic states, and on the coarse mesh, in our DFT code, 6 runs (127 to 128 atoms): 344 to 704 s each on 32 vCPUs (AMD EPYC, Intel Xeon).", "single points in PBEsol, RPBE, optB86b-vdW, in our DFT code, 4 runs (127 to 128 atoms): 116 to 555 s each on 8 vCPUs (AMD EPYC, Intel Xeon).", "relaxations of a reference crystal or molecule in each functional, in our DFT code, 8 runs (2 to 4 atoms): 4 to 13 s each on 8 vCPUs (AMD EPYC).", "a search for forms and paths with the learned potential PET-OMat-S 1.0, which only proposes structures (127 atoms): 435 s on 8 vCPUs (AMD EPYC).", "a stretch of the search for the lowest path, which is many r²SCAN relaxations and elastic bands, in our DFT code (127 atoms): 2,447 s on 16 vCPUs (AMD EPYC).", "single points in HSE06, in our DFT code (127 atoms): 48 s on one H200.", "a search for single sites' forms with the learned potential PET-OMat-S 1.0, which only proposes structures, 2 runs (127 to 128 atoms): 73 to 436 s each on 4 vCPUs (AMD EPYC).", "r²SCAN relaxations of one site, in our DFT code, 2 runs (127 to 128 atoms): 64 to 70 s each on 8 vCPUs (AMD EPYC)."]}